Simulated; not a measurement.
{"fragment": "SiOCH(CH2N(CH3)2)(CH3)", "formula": "SiC5H12NO", "covered_by": "O*, 9 in the cell, or 7.8 a nm²", "face": "NiSi(111)", "about": "Part of a network of reactions for the thermal atomic layer deposition of NiSi on itself. The slab was cut from the crystal at rev-vdW-DF2's lattice (a = 5.156, b = 3.364, c = 5.600 Å), and is 8.2 Å thick, with its lowest 57% of atoms held and Ni and Si outermost. In rev-vdW-DF2 it had the lowest surface energy, by only 1 to 3%, of 39 endings of 9 low-index faces that aren't polar, each in its smallest cell, at chemical potentials midway between those of the film's equilibria with its two neighbouring solids. In rev-vdW-DF2's tests of this slab with Cl, CO and an adatom, a finer k-mesh than the energies' moved an energy of adsorption by up to 0.01 eV (0.8%), a wider cell (where the site was the same) by 0.009 eV (0.7%), and more held layers by 0.03 eV (2.3%), where the percentages are of those energies' mean size.", "method": "Plane-wave PAW DFT in our DFT code. rev-vdW-DF2 made the structures and vibrations, from starts that learned potentials proposed, and r²SCAN+rVV10, optB88-vdW and RPBE are single points on those structures. optB88-vdW is close kin to rev-vdW-DF2, so their agreement shows little. RPBE has no dispersion, so it binds large fragments too weakly, to the slab and to each other. A star marks what is adsorbed. Energies are electronic, with no zero-point energy unless they say so. PET-MAD ran with D3 dispersion. The slab is Ni42Si48, with its lowest 51 atoms held, in a cell of 1.16 nm² by 25 Å, with a dipole correction. Its k-mesh is 2×2 shifted for structures and 3×3 shifted for energies, which are extrapolated from a Gaussian smearing of 0.2 eV. Each energy had a search for lower electronic states. rev-vdW-DF2's also tested for a magnet, and the other methods have spin only where it found one. In a bond or a structure the slab's atoms are marked (s) and the layer's (l), and z is from the slab's highest atom under the layer alone. Atoms count as bonded within 1.22 times the sum of their covalent radii plus 0.1 Å, and hollows of different stacking aren't told apart. Wavenumbers are with the slab held still, so by the reduced mass the stretch of a bond to one of its atoms is too low, by up to about half where that atom is much the lighter. The layer is held still too, so the stretch of a heavy atom's bond to one of its light atoms can be several times too low. The layer's copies are spectators, and whatever the equation names is added to them. Every structure has that same count, which stay whole on the slab but are arranged anew, and its energy is taken against the layer alone, as its own search arranged it, which needn't be the lowest way. What is added can squeeze the spectators into the rest of a small cell, which can cost more than on a wide face at this coverage. Only a metal atom that is added, bare or in a complex, may bond to spectators, and not if one of its ligands is their like. Any other bond to one counts as another species, and so as another step. Whether such a layer would form, or last at a process's temperature, isn't tested here.", "the_layer_alone_in_rev-vdW-DF2": {"copies_by_their_bonds": {"O to 2 Si": 6, "O to 1 Ni and 2 Si": 2, "O to 2 Ni and 1 Si": 1}, "it_rebuilds_the_face": "It moves atoms of the slab by up to about 1.1 Å."}, "known_errors": ["Against 9 binding energies of H, O and small molecules on Ru, Rh and Ir, derived from measurements, the mean absolute error was 0.33 eV (29% of the mean size) in rev-vdW-DF2, 0.49 (43%) in r²SCAN+rVV10, 0.33 (29%) in optB88-vdW and 0.29 (25%) in RPBE. In rev-vdW-DF2, all of them were too strong. RPBE's error is mostly that of NH₃ and two alkanes, which it binds too weakly or not at all. In rev-vdW-DF2, 7 differences between them of over 0.2 eV (0.61 on average) were 25% off, and 100% had the right sign. So rev-vdW-DF2 missed our pass mark (0.2 eV and 25%, with differences under 50% off and 85% right in sign). Trends between faces are barely tested. No measured case had a halogen, a precursor or a large ligand, or was on Mo or a compound.", "That check is of clean faces. Among spectators only two values were checked, water's binding among O on Ru and CO's barrier to burning among O on Rh (with 0.44 of a layer, against the measured 0.5), and the mean absolute error was 0.18 eV (20% of the mean size) in rev-vdW-DF2, 0.33 (37%) in r²SCAN+rVV10, 0.18 (21%) in optB88-vdW and 0.27 (30%) in RPBE. These are too few for a pass.", "A lower arrangement may exist. A fragment that is no step's reactant has seldom had such a start.", "Of 161 random states and tops on covered faces, a search twice as long from another seed found one lower by over 0.1 eV for 29 (18%), by 1.12 eV at most, and only a higher one for 25. It found one for 1 of the 2 that had none.", "In 14 random cases with no spin in the narrower cells, VASP's r²SCAN+rVV10 gave the saddles' heights over their two ends within 0.008 eV of this program's on average (1.0% of their mean size), and 0.04 eV at worst."], "search": "The learned potential PET-MAD relaxed 62 starts, and then 32 changes to the lowest. Some were set aside, as it bonded to a spectator (15 starts); one of the slab's atoms left its site (6 starts); it broke up (3 starts). Another learned potential relaxed the lowest again. DFT relaxed 1 of the proposed structures.", "reaction": "5 CH4(g) + NH3(g) + H2O(g) + SiH4(g) → SiOCH(CH2N(CH3)2)(CH3)* + 8.5 H2(g)", "its_energy_eV": {"covered": {"rev-vdW-DF2": 2.07, "r²SCAN+rVV10": 2.23, "optB88-vdW": 2.03, "RPBE": 5.08, "range": "3.05 eV, 107% of their mean size (0.20 eV without RPBE)", "signs": "agree"}, "clean": {"rev-vdW-DF2": 1.89, "r²SCAN+rVV10": 2.08, "optB88-vdW": 1.92, "RPBE": 4.6}}, "rise_from_the_clean_face_eV": {"rev-vdW-DF2": 0.18, "r²SCAN+rVV10": 0.15, "optB88-vdW": 0.1, "RPBE": 0.48, "range": "0.38 eV, 167% of their mean size (0.08 eV without RPBE)", "signs": "agree"}, "in_rev-vdW-DF2": {"bonded": "N to 1 Si; Si to 2 Ni and 3 Si", "bonded_on_the_clean_face": "N to 1 Si; Si to 2 Ni and 3 Si", "bonds_to_the_slab_Å": {"N10–Si(s)": [2.13], "Si20–Ni(s)": [2.29, 2.38], "Si20–Si(s)": [2.3, 2.38, 2.72]}, "own_bonds_Å": {"C1–C5": 1.52, "C5–C7": 1.52, "C7–N10": 1.5, "N10–C11": 1.49, "N10–C15": 1.49, "C5–O19": 1.43, "O19–Si20": 1.66}, "bader_charge_e": 0.19, "bader_charges_e": {"C1": 0.01, "C5": 0.52, "C7": 0.27, "N10": -1.07, "C11": 0.27, "C15": 0.27, "O19": -1.35, "Si20": 0.88}, "work_function_eV": {"the_layer_alone": 5.77, "with_it": 4.26}, "wavenumbers_cm-1": "66 79 82 119 150 177 198 231 242 250 275 283 325 345 353 364 431 469 490 542 672 790 885 902 950 967 990 1068 1073 1078 1130 1159 1164 1217 1261 1305 1349 1351 1366 1379 1405 1420 1426 1431 1438 1445 1449 1458 2924 2930 2934 2942 2950 2976 3009 3018 3030 3034 3036 3069", "to_the_nearest_spectators_Å": ["H16–O(l) 2.75", "Si20–O(l) 3.11", "H14–O(l) 3.14"], "structure_Å": "C1 0.00 0.00 3.33; H2 0.07 -0.46 4.33; H3 -0.76 0.80 3.37; H4 -0.32 -0.77 2.62; C5 1.34 0.59 2.94; H6 1.66 1.32 3.70; C7 2.42 -0.48 2.80; H8 2.03 -1.36 2.26; H9 2.71 -0.82 3.81; N10 3.65 -0.03 2.07; C11 4.73 -1.02 2.39; H12 4.40 -2.03 2.11; H13 4.93 -0.98 3.47; H14 5.64 -0.75 1.84; C15 4.12 1.31 2.52; H16 5.08 1.51 2.03; H17 3.40 2.07 2.23; H18 4.27 1.30 3.61; O19 1.28 1.35 1.73; Si20 0.90 0.97 0.17; Si(s) 3.38 -0.11 -0.04; Ni(s) 2.33 1.56 -1.52; Si(s) 0.14 2.78 -1.04; Si(s) -0.41 -0.85 -0.62; Ni(s) -1.45 1.16 -0.14; O(l) 7.49 1.11 0.75; O(l) 0.13 -2.03 0.45; O(l) 8.69 -1.24 1.29"}, "doubts": ["Some of these results are doubtful; see the notes after them."], "notes_on_the_results": {"doubts": ["SiOCH(CH2N(CH3)2)(CH3)*, with the layer, moves an atom of the slab by about 1.71 Å, so it doesn't simply lie on the face as that was cut."]}, "run_times": ["a search for a fragment's layers with the learned potential PET-MAD (111 atoms): 2,216 s on 16 vCPUs (AMD EPYC).", "anneals by molecular dynamics, and relaxations with a learned potential, and not DFT (99 atoms): 103 s on one shared H100.", "relaxations with a learned potential, and not DFT, 2 runs (99 to 119 atoms): 1 to 2 s each on one shared H100.", "rev-vdW-DF2 relaxation of a slab in our DFT code, 6 runs (99 to 119 atoms): 76 to 141 s each on 16 vCPUs (AMD EPYC).", "rev-vdW-DF2 single point on a slab in our DFT code, with a search for lower electronic states, 6 runs (99 to 119 atoms): 26 to 586 s each on 16 vCPUs (AMD EPYC, Intel Xeon).", "a search for a fragment's poses with the learned potential PET-MAD (110 atoms): 773 s on 16 vCPUs (Intel Xeon).", "a search for a fragment's poses among spectators with the learned potential PET-MAD (119 atoms): 816 s on 16 vCPUs (AMD EPYC).", "r²SCAN+rVV10 single point on a slab in our DFT code, with a search for lower electronic states, 3 runs (99 to 119 atoms): 378 to 435 s each on 16 vCPUs (Intel Xeon).", "optB88-vdW single point on a slab in our DFT code, with a search for lower electronic states, 3 runs (99 to 119 atoms): 130 to 180 s each on 16 vCPUs (AMD EPYC, Intel Xeon).", "RPBE single point on a slab in our DFT code, with a search for lower electronic states, 3 runs (99 to 119 atoms): 40 to 45 s each on 16 vCPUs (AMD EPYC).", "rev-vdW-DF2 force constants of an adsorbate by finite differences in our DFT code, 4 runs (119 atoms): 441 to 822 s each on 16 vCPUs (AMD EPYC)."]}